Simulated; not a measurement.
{"material": "bilayer ZnCl₂", "family": "bilayers of layered halides, oxides and other crystals", "design": {"layer": "ZnCl2"}, "joint": "bilayer ZnCl₂", "method": "Two layers in vacuum, at 0 K, with their atoms and lattice relaxed in r²SCAN+rVV10 (PAW, 500 eV, and 700 eV for the lattice). They are also pressed up to 1.2 Å closer and relaxed again, and the lower minimum is kept. Stiffnesses are those between the layers' centres of mass, with each plane of atoms free to move as a whole, and that for shear is the mean of two directions. The parted layers keep the joint's lattice. Where a crystal has two unlike gaps that alternate, only one is calculated. Band gaps are found on a k-mesh, where any spin–orbit shift is r²SCAN's, and any shift to HSE06 is interpolated from a mesh that may be coarser. Energies and forces have no spin–orbit coupling or dipole correction. No other stacking, magnetic order or charge-density wave is sought.", "check_against_measurements": {"summary": "The gap was compared with those of 43 bulk crystals (Crystallography Open Database), 36 of them with halogens outermost. On the 40 that gave a value it was 0.02 Å too wide on average, and 0.11 Å off in a change between two of them, against 1.0 Å for predicting none. Only three had gaps under 2 Å, which came out about 0.16 Å too narrow, and without them the error is 0.09 Å against 0.46. All but one had at most 8 atoms in a layer's cell, as only half of the list does. The comparison leaves out hydroxides, which are unchecked, and five layers with pnictogens outermost that had been compared earlier, one of which was 1.1 Å wider than its bulk crystal. The stiffnesses were compared with 13 crystals' each, nearly all from a bulk crystal's elastic constants or vibrations, which needn't be a bilayer's. A change in the shear stiffness was off by a factor of 2.3, against 2.7 for predicting none, and one in the normal stiffness by a factor of 2.6, which is no better than predicting none. Without that same pnictogen the factors are 1.5 and 1.9. The work of separation is unchecked.", "properties": {"gap between the layers": {"bar": "met", "least_change_taken_as_resolved": "0.35 Å"}}, "failed": {"normal stiffness": "an error in a change of 0.96 in the logarithm, against a bar of 0.25 and 0.88 for predicting no change"}}, "start": "The layers began as they lie in a crystal whose cell was measured, of space group 137 (the Crystallography Open Database's entry 8103829; Brehler, Zeitschrift für Kristallographie 115, 373, 1961). Their gap began at 2.67 Å. Once relaxed, they were pressed 1.2 Å closer and relaxed again, which led to the same energy, within 0.002 J/m².", "spins": "The calculation has no spin polarisation.", "k_mesh": [15, 15], "values": {"normal_stiffness_GPa_per_nm": 39.0, "breathing_mode_per_cm": 35.9, "breathing_mode_share_of_rigid_motion": 1.0, "shear_stiffness_GPa_per_nm": 21.7, "shear_modes_per_cm": [22.6, 30.3], "gap_between_outermost_nuclei_angstrom": 2.619, "nearest_atoms": "Cl–Cl", "nearest_distance_angstrom": 3.67, "work_of_separation_J_per_m2": 0.195, "rigid_pull_angstrom_and_J_per_m2": [[-0.3665, 0.0395], [-0.1865, 0.0086], [-0.0065, 0.0], [0.1735, 0.0053], [0.3535, 0.0186], [0.5335, 0.0357], [0.7135, 0.054], [0.8935, 0.0717], [1.0735, 0.0881]], "one_layer_as_it_lies_in_the_joint": {"method": "HSE06 plus r²SCAN's spin–orbit shift", "band_gap_eV": 5.97}, "bilayer": {"method": "HSE06 plus r²SCAN's spin–orbit shift", "band_gap_eV": 5.69}}, "structure_before_relaxing": {"lattice_angstrom": [[3.7, 0.0, 0.0], [0.0, 3.7, 0.0], [0.0, 0.0, 22.68]], "symbols": ["Zn", "Cl", "Cl", "Zn", "Cl", "Cl"], "positions_angstrom": [[0.0, 0.0, 8.672], [1.85, 0.0, 7.339], [0.0, 1.85, 10.006], [1.85, 1.85, 14.008], [1.85, 0.0, 12.674], [0.0, 1.85, 15.341]], "layer": [0, 0, 0, 1, 1, 1]}, "structure": {"lattice_angstrom": [[3.6353, 0.0, 0.0], [0.0, 3.6558, 0.0], [0.0, 0.0, 22.68]], "symbols": ["Zn", "Cl", "Cl", "Zn", "Cl", "Cl"], "positions_angstrom": [[0.0, 0.0, 8.683], [1.818, 0.0, 7.317], [0.0, 1.828, 10.034], [1.818, 1.828, 14.004], [1.818, 0.0, 12.653], [0.0, 1.828, 15.369]], "layer": [0, 0, 0, 1, 1, 1]}, "run_times": ["r²SCAN+rVV10 relaxation of the lattice in the DFT code, 2 runs (6 atoms): 89 to 153 s each on 4 vCPUs (AMD EPYC).", "r²SCAN+rVV10 relaxation, 3 runs (3 to 6 atoms): 14 to 33 s each on 4 vCPUs (AMD EPYC).", "r²SCAN+rVV10 single points, 6 runs (6 atoms): 71 to 194 s each on 4 vCPUs (AMD EPYC).", "r²SCAN+rVV10 band edges, 4 runs (3 to 6 atoms): 5 to 8 s each on 16 vCPUs (AMD EPYC).", "r²SCAN spin–orbit band edges, 2 runs (3 to 6 atoms): 17 to 36 s each on 16 vCPUs (AMD EPYC).", "HSE06 band edges, 2 runs (3 to 6 atoms): 13 to 19 s each on 16 vCPUs (AMD EPYC)."]}